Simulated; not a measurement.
{"formula": "RbMnBr3", "space_group": "P6_3cm", "property": "infrared spectrum", "method": {"name": "r²SCAN+U+rVV10 (U = 1.7 eV on Mn), from the harmonic vibrations at Γ and the Born charges, with those charges from Berry phases, and with the electronic permittivity in HSE06", "program": "dft", "known_error": "In our tests of r²SCAN on 200 measured infrared and Raman lines of 41 crystals, half of the frequencies were within 1.6% and nine in ten within 7%, soft ones worst, but no intensity was compared with a measurement; none of those tests was on a magnet."}, "notes": ["In our tests HSE06's electronic permittivity was 5% below the measured one in MnO, and 7 to 25% below PBEsol+U's in four oxides.", "By symmetry, the optical modes are 15E2, seen in Raman spectra alone; 8A1 + 14E1, seen in both Raman and infrared spectra; and 6A2 + 6B1 + 9B2, seen in neither.", "Only a few kinds of bond are examined in naming a mode's motion, so it may also stretch others.", "The magnetic order has less symmetry than the atoms, and the modes are averaged over its domains, so any splitting that it causes is left out.", "The lines are at their harmonic, transverse frequencies. Stability away from Γ wasn't calculated. Intensities are areas, averaged over directions and for a mole of the formula as it's written. A relative one has the largest as 100, and is null where symmetry forbids the line. Brackets give the direction of the field that is absorbed. Only the main shares of the kinetic energy are given.", "The remaining notes are on the crystal's structure and ground state.", "In our tests on five chlorides and bromides, the gap in r²SCAN with a U was up to 1.5 eV too narrow.", "r²SCAN+U+rVV10 can choose the wrong magnetic order, or give one to a crystal that really has none."], "caution": "Some of these results are doubtful; see the notes after them.", "structure": {"cell": {"a": 12.806, "c": 6.483}, "sites": [["Rb", "6c", 0.3354, 0, 0], ["Mn", "2a", 0, 0, 0.1787], ["Mn", "4b", "1/3", "2/3", 0.2949], ["Br", "6c", 0.1668, 0, 0.4264], ["Br", "12d", 0.1673, 0.499, 0.5464]], "relaxed_in": "r²SCAN+U+rVV10 (U = 1.7 eV on Mn)", "starting_structure": "a calculated one from the Open Quantum Materials Database"}, "values": {"infrared_active_lines": 22, "strongest_line_cm-1": 191, "its_intensity_km_per_mol": 190, "total_intensity_km_per_mol": 480, "highest_polar_longitudinal_frequency_cm-1": 218, "lines": [{"frequency_cm-1": 8, "symmetry": "B1", "relative_intensity": null, "raman_active": false, "kinetic_energy": "Br 81%, Mn 18%"}, {"frequency_cm-1": 17, "symmetry": "A2", "relative_intensity": null, "raman_active": false, "kinetic_energy": "Br 100%"}, {"frequency_cm-1": 23, "symmetry": "A1 (∥ c)", "relative_intensity": 0, "raman_active": true, "kinetic_energy": "Br 80%, Mn 19%"}, {"frequency_cm-1": 34, "symmetry": "B2", "relative_intensity": null, "raman_active": false, "kinetic_energy": "Rb 73%, Br 27%"}, {"frequency_cm-1": 35, "symmetry": "A2", "relative_intensity": null, "raman_active": false, "kinetic_energy": "Br 85%, Rb 15%"}, {"frequency_cm-1": 36, "symmetry": "E2", "relative_intensity": null, "raman_active": true, "kinetic_energy": "Rb 97%"}, {"frequency_cm-1": 37, "symmetry": "E1 (⊥ c)", "relative_intensity": 4, "raman_active": true, "kinetic_energy": "Rb 96%"}, {"frequency_cm-1": 43, "symmetry": "E1 (⊥ c)", "relative_intensity": 0, "raman_active": true, "kinetic_energy": "Br 58%, Rb 25%, Mn 18%"}, {"frequency_cm-1": 44, "symmetry": "A1 (∥ c)", "relative_intensity": 9, "raman_active": true, "kinetic_energy": "Rb 81%"}, {"frequency_cm-1": 45, "symmetry": "B2", "relative_intensity": null, "raman_active": false, "kinetic_energy": "Br 63%, Rb 37%"}, {"frequency_cm-1": 45, "symmetry": "E2", "relative_intensity": null, "raman_active": true, "kinetic_energy": "Br 47%, Rb 37%, Mn 16%"}, {"frequency_cm-1": 53, "symmetry": "A2", "relative_intensity": null, "raman_active": false, "kinetic_energy": "Rb 84%, Br 16%"}, {"frequency_cm-1": 53, "symmetry": "E2", "relative_intensity": null, "raman_active": true, "kinetic_energy": "Rb 70%, Br 26%"}, {"frequency_cm-1": 57, "symmetry": "B1", "relative_intensity": null, "raman_active": false, "kinetic_energy": "Br 100%"}, {"frequency_cm-1": 57, "symmetry": "E1 (⊥ c)", "relative_intensity": 17, "raman_active": true, "kinetic_energy": "Rb 68%, Br 29%"}, {"frequency_cm-1": 59, "symmetry": "E1 (⊥ c)", "relative_intensity": 8, "raman_active": true, "kinetic_energy": "Rb 70%, Br 29%"}, {"frequency_cm-1": 60, "symmetry": "E2", "relative_intensity": null, "raman_active": true, "kinetic_energy": "Rb 73%, Br 26%"}, {"frequency_cm-1": 61, "symmetry": "B2", "relative_intensity": null, "raman_active": false, "kinetic_energy": "Rb 88%"}, {"frequency_cm-1": 66, "symmetry": "B1", "relative_intensity": null, "raman_active": false, "kinetic_energy": "Br 90%"}, {"frequency_cm-1": 70, "symmetry": "A1 (∥ c)", "relative_intensity": 0, "raman_active": true, "kinetic_energy": "Br 90%"}, {"frequency_cm-1": 70, "symmetry": "B1", "relative_intensity": null, "raman_active": false, "kinetic_energy": "Rb 88%"}, {"frequency_cm-1": 74, "symmetry": "A1 (∥ c)", "relative_intensity": 1, "raman_active": true, "kinetic_energy": "Rb 85%"}, {"frequency_cm-1": 75, "symmetry": "E2", "relative_intensity": null, "raman_active": true, "kinetic_energy": "Br 80%"}, {"frequency_cm-1": 76, "symmetry": "E1 (⊥ c)", "relative_intensity": 1, "raman_active": true, "kinetic_energy": "Br 97%"}, {"frequency_cm-1": 77, "symmetry": "E2", "relative_intensity": null, "raman_active": true, "kinetic_energy": "Br 88%"}, {"frequency_cm-1": 78, "symmetry": "E1 (⊥ c)", "relative_intensity": 0, "raman_active": true, "kinetic_energy": "Br 55%, Mn 44%"}, {"frequency_cm-1": 78, "symmetry": "E2", "relative_intensity": null, "raman_active": true, "kinetic_energy": "Br 59%, Mn 41%"}, {"frequency_cm-1": 81, "symmetry": "E2", "relative_intensity": null, "raman_active": true, "kinetic_energy": "Br 67%, Mn 31%"}, {"frequency_cm-1": 81, "symmetry": "E1 (⊥ c)", "relative_intensity": 2, "raman_active": true, "kinetic_energy": "Br 93%"}, {"frequency_cm-1": 82, "symmetry": "E2", "relative_intensity": null, "raman_active": true, "kinetic_energy": "Br 94%"}, {"frequency_cm-1": 84, "symmetry": "E1 (⊥ c)", "relative_intensity": 2, "raman_active": true, "kinetic_energy": "Br 94%"}, {"frequency_cm-1": 97, "symmetry": "E1 (⊥ c)", "relative_intensity": 0, "raman_active": true, "kinetic_energy": "Br 87%"}, {"frequency_cm-1": 97, "symmetry": "E2", "relative_intensity": null, "raman_active": true, "kinetic_energy": "Br 88%"}, {"frequency_cm-1": 99, "symmetry": "E1 (⊥ c)", "relative_intensity": 3, "raman_active": true, "kinetic_energy": "Br 89%"}, {"frequency_cm-1": 119, "symmetry": "E2", "relative_intensity": null, "raman_active": true, "kinetic_energy": "Br 100%"}, {"frequency_cm-1": 119, "symmetry": "A2", "relative_intensity": null, "raman_active": false, "kinetic_energy": "Br 81%, Mn 19%"}, {"frequency_cm-1": 120, "symmetry": "B2", "relative_intensity": null, "raman_active": false, "kinetic_energy": "Br 81%, Mn 18%"}, {"frequency_cm-1": 124, "symmetry": "E2", "relative_intensity": null, "raman_active": true, "kinetic_energy": "Br 95%", "motion": "stretches Mn–Br"}, {"frequency_cm-1": 125, "symmetry": "E1 (⊥ c)", "relative_intensity": 0, "raman_active": true, "kinetic_energy": "Br 96%", "motion": "stretches Mn–Br"}, {"frequency_cm-1": 128, "symmetry": "B2", "relative_intensity": null, "raman_active": false, "kinetic_energy": "Br 78%, Mn 22%"}, {"frequency_cm-1": 134, "symmetry": "A2", "relative_intensity": null, "raman_active": false, "kinetic_energy": "Br 100%"}, {"frequency_cm-1": 135, "symmetry": "B2", "relative_intensity": null, "raman_active": false, "kinetic_energy": "Br 99%"}, {"frequency_cm-1": 137, "symmetry": "B2", "relative_intensity": null, "raman_active": false, "kinetic_energy": "Br 99%"}, {"frequency_cm-1": 138, "symmetry": "E2", "relative_intensity": null, "raman_active": true, "kinetic_energy": "Mn 54%, Br 46%", "motion": "stretches Mn–Br"}, {"frequency_cm-1": 139, "symmetry": "E1 (⊥ c)", "relative_intensity": 0, "raman_active": true, "kinetic_energy": "Mn 53%, Br 47%", "motion": "stretches Mn–Br"}, {"frequency_cm-1": 140, "symmetry": "E2", "relative_intensity": null, "raman_active": true, "kinetic_energy": "Mn 51%, Br 49%", "motion": "stretches Mn–Br"}, {"frequency_cm-1": 140, "symmetry": "B1", "relative_intensity": null, "raman_active": false, "kinetic_energy": "Mn 81%, Br 19%", "motion": "stretches Mn–Br"}, {"frequency_cm-1": 141, "symmetry": "A1 (∥ c)", "relative_intensity": 45, "raman_active": true, "kinetic_energy": "Mn 81%, Br 19%", "motion": "stretches Mn–Br"}, {"frequency_cm-1": 142, "symmetry": "A1 (∥ c)", "relative_intensity": 58, "raman_active": true, "kinetic_energy": "Mn 80%, Br 20%", "motion": "stretches Mn–Br"}, {"frequency_cm-1": 159, "symmetry": "B1", "relative_intensity": null, "raman_active": false, "kinetic_energy": "Br 99%", "motion": "stretches Mn–Br"}, {"frequency_cm-1": 161, "symmetry": "A1 (∥ c)", "relative_intensity": 0, "raman_active": true, "kinetic_energy": "Br 99%", "motion": "stretches Mn–Br"}, {"frequency_cm-1": 168, "symmetry": "A1 (∥ c)", "relative_intensity": 0, "raman_active": true, "kinetic_energy": "Br 99%", "motion": "stretches Mn–Br"}, {"frequency_cm-1": 191, "symmetry": "E1 (⊥ c)", "relative_intensity": 100, "raman_active": true, "kinetic_energy": "Mn 72%, Br 28%", "motion": "stretches Mn–Br"}, {"frequency_cm-1": 206, "symmetry": "E2", "relative_intensity": null, "raman_active": true, "kinetic_energy": "Mn 67%, Br 32%", "motion": "stretches Mn–Br"}, {"frequency_cm-1": 207, "symmetry": "E1 (⊥ c)", "relative_intensity": 0, "raman_active": true, "kinetic_energy": "Mn 67%, Br 32%", "motion": "stretches Mn–Br"}, {"frequency_cm-1": 215, "symmetry": "A2", "relative_intensity": null, "raman_active": false, "kinetic_energy": "Mn 81%, Br 19%", "motion": "stretches Mn–Br"}, {"frequency_cm-1": 216, "symmetry": "B2", "relative_intensity": null, "raman_active": false, "kinetic_energy": "Mn 81%, Br 19%", "motion": "stretches Mn–Br"}, {"frequency_cm-1": 227, "symmetry": "B2", "relative_intensity": null, "raman_active": false, "kinetic_energy": "Mn 78%, Br 22%", "motion": "stretches Mn–Br"}]}, "ground_state": {"method": "r²SCAN+U+rVV10", "program": "dft", "energy_above_hull_meV_per_atom": 0, "magnetic_order": "antiferromagnetic"}, "notes_on_the_results": {"notes": ["The Born charges, as means over directions and each element's atoms, are 1.32 for Rb, 2.17 for Mn and −1.17 for Br. A line's dipole needn't follow from the mean Born charges, since their principal values run from 1.88 to 2.75 for Mn and from −1.46 to −0.74 for Br.", "The lowest vibration at Γ, at 8 cm⁻¹, is too near zero to tell whether the crystal would distort."]}, "run_times": {"this_property": ["r²SCAN+U+rVV10 finite-difference Γ-point phonons with their ground state (30 atoms, 16 k-points, spin-polarised): 38 min on 16 vCPUs (Intel Xeon).", "r²SCAN+U+rVV10 single point with Berry-phase polarisation, 31 runs (30 atoms, 16 k-points, spin-polarised): 12 to 70 s each on 16 vCPUs, summing to 18 min.", "HSE06 single point (30 atoms, 12 k-points, spin-polarised): 3.7 min on 16 vCPUs (Intel Xeon).", "HSE06 DFPT permittivity and Born charges with their ground state (30 atoms, 12 k-points, further k-points of its own for the field's response, spin-polarised): 19 min on 32 vCPUs (Intel Xeon).", "Together these used 26 vCPU-hours."]}}